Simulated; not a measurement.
{"formula": "Li3NpV2S6", "space_group": "C2/m", "property": "Bader charges", "method": {"name": "r²SCAN, with Bader's analysis of the density", "program": "our DFT code", "known_error": "In our tests on over 100 crystals, our DFT code's and VASP's mean charges of an element differed by 0.01 e in the median, and by about 0.3 e at most, in perchlorates, where our DFT code's match a calculation with all the electrons."}, "notes": ["A Bader charge is not an oxidation state: in a salt it's usually smaller, and in an alloy it also counts how the atoms share the space.", "Our own script averages the atoms' charges, and gives any maximum of the density on a bond between two like atoms of a non-metal or metalloid to those atoms.", "The values leave out spin–orbit coupling.", "The remaining notes are on the crystal's structure and ground state.", "A partly filled 5f shell has several states in r²SCAN, and a calculation can end in one that is up to 0.1 eV per atom above the lowest, with another gap and another ranking of the magnetic orders.", "The ground state's moments on neptunium are the spins alone, without the orbital moments that spin–orbit coupling brings. The real moments on neptunium, and their order, may be quite different, or they may vanish.", "r²SCAN puts the filled 5f levels of neptunium too high and the empty ones too low, so the real gap may be much wider than r²SCAN's.", "r²SCAN can choose the wrong magnetic order, or give one to a crystal that really has none."], "values": {"mean_charges_e": {"Li": 0.9, "Np": 1.97, "V": 1.46, "S": -1.27}, "mean_basin_volumes_Å3": {"Li": 3.7, "Np": 18.2, "V": 10.4, "S": 26.8}}, "structure": {"cell": {"a": 6.352, "b": 10.822, "c": 6.495, "beta": 108.91}, "sites": [["Li", "2a", 0, 0, 0], ["Li", "4g", 0, 0.3277, 0], ["Np", "2d", 0, 0.5, 0.5], ["V", "4h", 0, 0.1573, 0.5], ["S", "4i", 0.2287, 0, 0.7449], ["S", "8j", 0.2459, 0.1779, 0.2652]], "relaxed_in": "r²SCAN", "starting_structure": "a calculated one from the Alexandria database"}, "ground_state": {"method": "r²SCAN", "program": "our DFT code", "energy_above_hull_meV_per_atom": 1, "magnetic_order": "antiferromagnetic"}, "run_times": {"this_property": ["Our DFT code, r²SCAN single point with Bader charges (24 atoms, 96 k-points, spin-polarised): 51 s on 16 vCPUs (Intel Xeon)."]}}